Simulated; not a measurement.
{"series": "The ions of BMe₃₋ₙ(OH)ₙ, in the gas", "what_changes": "the number of Me ligands that OH replaces, n", "about": "These values are gathered from the members' own records, and the series may have further members that aren't given here. A pair of members is compared in the methods that have both. The methods disagree on it if two put it in opposite orders, each by more than any stated margin, and it's otherwise too close to tell if one is within that margin. Signs are counted likewise. A percentage is null where the mean size is within the margin. Agreement between methods doesn't show that they're right.", "quantities": [{"quantity": "the vertical ionisation energy, in eV", "methods_and_checks": ["Single points in PySCF, in a triple-zeta basis with diffuse functions (quadruple zeta for CCSD(T)), on ωB97X-D3(BJ) structures, with a shared spin–orbit shift and, unless the value is vertical, zero-point energy. A member may never have been made. The check that follows covers only the members that are marked as within it. On 58 measured vertical ionisation energies of main-group molecules (all closed-shell, and mostly halides, hydrides and organics), ωB97M-V is off by a mean of 0.14 eV (1.3%), which passes the limit of 3% that was set beforehand, as do its trends."], "members": [{"member": "BMe3", "note": "It's within the check.", "ωB97M-V": 10.82, "PBE0-D3(BJ)": 10.58, "r²SCAN-D4": 10.39, "B2GP-PLYP-D3(BJ)": 10.84, "CCSD(T)": 11.01}, {"member": "BMe2(OH)", "ωB97M-V": 10.83, "PBE0-D3(BJ)": 10.62, "r²SCAN-D4": 10.42, "B2GP-PLYP-D3(BJ)": 10.85, "CCSD(T)": 11.02}, {"member": "BMe(OH)2", "ωB97M-V": 11.84, "PBE0-D3(BJ)": 11.6, "r²SCAN-D4": 11.34, "B2GP-PLYP-D3(BJ)": 11.99, "CCSD(T)": 12.11}, {"member": "B(OH)3", "ωB97M-V": 12.21, "PBE0-D3(BJ)": 11.95, "r²SCAN-D4": 11.67, "B2GP-PLYP-D3(BJ)": 12.41, "CCSD(T)": 12.48}], "agreement": {"margin": 0.05, "all methods": {"on_each_member's_sign": {"agree": 4, "disagree": 0}, "on_each_pair's_order": {"agree": 5, "disagree": 0, "too_close_to_tell": 1}}, "PBE0-D3(BJ) against ωB97M-V": {"on_each_member's_sign": {"agree": 4, "disagree": 0}, "on_each_pair's_order": {"agree": 5, "disagree": 0, "too_close_to_tell": 1}, "mean_difference": -0.238, "mean_absolute_difference_as_percent_of_the_mean_size": 2.1, "mean_absolute_difference_in_changes_between_members_as_percent_of_their_mean_size": 2.9}, "r²SCAN-D4 against ωB97M-V": {"on_each_member's_sign": {"agree": 4, "disagree": 0}, "on_each_pair's_order": {"agree": 5, "disagree": 0, "too_close_to_tell": 1}, "mean_difference": -0.47, "mean_absolute_difference_as_percent_of_the_mean_size": 4.1, "mean_absolute_difference_in_changes_between_members_as_percent_of_their_mean_size": 8.9}, "B2GP-PLYP-D3(BJ) against ωB97M-V": {"on_each_member's_sign": {"agree": 4, "disagree": 0}, "on_each_pair's_order": {"agree": 5, "disagree": 0, "too_close_to_tell": 1}, "mean_difference": 0.0975, "mean_absolute_difference_as_percent_of_the_mean_size": 0.9, "mean_absolute_difference_in_changes_between_members_as_percent_of_their_mean_size": 12.9}, "CCSD(T) against ωB97M-V": {"on_each_member's_sign": {"agree": 4, "disagree": 0}, "on_each_pair's_order": {"agree": 5, "disagree": 0, "too_close_to_tell": 1}, "mean_difference": 0.23, "mean_absolute_difference_as_percent_of_the_mean_size": 2.0, "mean_absolute_difference_in_changes_between_members_as_percent_of_their_mean_size": 6.2}}}, {"quantity": "the adiabatic ionisation energy, in eV", "methods_and_checks": ["Single points in PySCF, in a triple-zeta basis with diffuse functions (quadruple zeta for CCSD(T)), on ωB97X-D3(BJ) structures, with a shared spin–orbit shift and, unless the value is vertical, zero-point energy. A member may never have been made. Each ion has the lowest form that any start reached. Other isomers weren't searched for, and may lie lower. The check that follows covers only the members that are marked as within it. On 34 measured adiabatic ionisation energies of main-group molecules (mostly small hydrides, halides and alkyls, and none of Ga, In, Sn or Zn), ωB97M-V is off by a mean of 0.16 eV (1.6%), which passes the limit of 3% that was set beforehand, as do its trends."], "members": [{"member": "BMe3", "note": "It's within the check.", "ωB97M-V": 9.79, "PBE0-D3(BJ)": 9.61, "r²SCAN-D4": 9.47, "B2GP-PLYP-D3(BJ)": 9.8, "CCSD(T)": 9.95}, {"member": "BMe2(OH)", "ωB97M-V": 9.89, "PBE0-D3(BJ)": 9.73, "r²SCAN-D4": 9.58, "B2GP-PLYP-D3(BJ)": 9.9, "CCSD(T)": 10.06}, {"member": "BMe(OH)2", "ωB97M-V": 10.51, "PBE0-D3(BJ)": 10.38, "r²SCAN-D4": 10.22, "B2GP-PLYP-D3(BJ)": 10.48, "CCSD(T)": 10.61}, {"member": "B(OH)3", "ωB97M-V": 11.57, "PBE0-D3(BJ)": 11.37, "r²SCAN-D4": 11.17, "B2GP-PLYP-D3(BJ)": 11.66, "CCSD(T)": 11.84}], "agreement": {"margin": 0.05, "all methods": {"on_each_member's_sign": {"agree": 4, "disagree": 0}, "on_each_pair's_order": {"agree": 6, "disagree": 0}}, "PBE0-D3(BJ) against ωB97M-V": {"on_each_member's_sign": {"agree": 4, "disagree": 0}, "on_each_pair's_order": {"agree": 6, "disagree": 0}, "mean_difference": -0.167, "mean_absolute_difference_as_percent_of_the_mean_size": 1.6, "mean_absolute_difference_in_changes_between_members_as_percent_of_their_mean_size": 3.9}, "r²SCAN-D4 against ωB97M-V": {"on_each_member's_sign": {"agree": 4, "disagree": 0}, "on_each_pair's_order": {"agree": 6, "disagree": 0}, "mean_difference": -0.33, "mean_absolute_difference_as_percent_of_the_mean_size": 3.2, "mean_absolute_difference_in_changes_between_members_as_percent_of_their_mean_size": 5.7}, "B2GP-PLYP-D3(BJ) against ωB97M-V": {"on_each_member's_sign": {"agree": 4, "disagree": 0}, "on_each_pair's_order": {"agree": 6, "disagree": 0}, "mean_difference": 0.02, "mean_absolute_difference_as_percent_of_the_mean_size": 0.3, "mean_absolute_difference_in_changes_between_members_as_percent_of_their_mean_size": 6.0}, "CCSD(T) against ωB97M-V": {"on_each_member's_sign": {"agree": 4, "disagree": 0}, "on_each_pair's_order": {"agree": 6, "disagree": 0}, "mean_difference": 0.175, "mean_absolute_difference_as_percent_of_the_mean_size": 1.7, "mean_absolute_difference_in_changes_between_members_as_percent_of_their_mean_size": 8.7}}}, {"quantity": "the peak of the total cross section for ionisation by electrons, in Å²", "methods_and_checks": ["The binary-encounter-Bethe (BEB) model, on PySCF's Hartree–Fock orbitals with its threshold moved to DFT's ionisation energy, or on G₀W₀'s levels from ωB97X-D3(BJ). Both have core potentials beyond Ne. On 13 measured peak cross sections of main-group molecules (etchants, CO2 and halides of Si, Ga, Ge and Sn), BEB on Hartree–Fock's levels is off by a mean of 1.54 Å² (20.6%), and it misses the limits that were set beforehand (20% in values, 50% in their differences, and 85% of those with the right sign). On those 13, BEB on G₀W₀'s levels is off by 22.7%, and misses the limits too. On 7 more (alcohols, oxides of nitrogen and C2H2), which are too few to judge, the two are off by 12.5% and 20.6%, or 16.1% and 19.5% with a rough value for SiMe4."], "members": [{"member": "BMe3", "BEB on Hartree–Fock's levels": 11.1, "BEB on G₀W₀'s levels": 11.8}, {"member": "BMe2(OH)", "BEB on Hartree–Fock's levels": 9.22, "BEB on G₀W₀'s levels": 10.1}, {"member": "BMe(OH)2", "BEB on Hartree–Fock's levels": 7.78, "BEB on G₀W₀'s levels": 8.65}, {"member": "B(OH)3", "BEB on Hartree–Fock's levels": 6.72, "BEB on G₀W₀'s levels": 7.38}], "agreement": {"BEB on G₀W₀'s levels against BEB on Hartree–Fock's levels": {"on_each_member's_sign": {"agree": 4, "disagree": 0}, "on_each_pair's_order": {"agree": 6, "disagree": 0}, "mean_difference": 0.778, "mean_absolute_difference_as_percent_of_the_mean_size": 8.9, "mean_absolute_difference_in_changes_between_members_as_percent_of_their_mean_size": 5.7}}}, {"quantity": "the mean static electronic polarisability, in Å³", "methods_and_checks": ["ωB97M-V without its VV10 term, in PySCF, with all electrons in x2c-TZVPPall and diffuse functions. The polarisability is the electronic part alone, from the dipole in small static fields. The check that follows covers only the members that are marked as within it. On 16 measured polarisabilities (of hydrides, halides, three metallocenes and OsO4), ωB97M-V is off by a mean of 0.31 Å³ (3.6%), which passes the limit of 6% that was set beforehand, as do its trends."], "members": [{"member": "BMe3", "ωB97M-V": 8.11}, {"member": "BMe2(OH)", "ωB97M-V": 6.72}, {"member": "BMe(OH)2", "ωB97M-V": 5.44}, {"member": "B(OH)3", "ωB97M-V": 4.18}]}]}